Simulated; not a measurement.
{"formula": "RhTe6I3", "space_group": "R-3c", "property": "point defect", "of": {"defect": "interstitial H"}, "method": {"name": "HSE06 supercell at one k-point, with the atoms held where r²SCAN+rVV10 left them after a search in PBEsol, and corrected for its size", "program": "VASP 6.6.1, with our DFT code for the band gap and the permittivities, and pydefect 0.10.1 for the correction", "known_error": "Hydrogen's levels were 0.09 eV from measured ones on average in eight semiconductors."}, "notes": ["Charges from +1 to −1 were calculated, in a supercell of 60 atoms whose images lie 10.0 Å apart. There, at one mean-value k-point, away from Γ, VASP relaxed 13 defect structures with PBEsol, and then, with r²SCAN+rVV10, the best at each charge that the defect held. A relaxation stops, often at its first step in the second functional, once it is predicted to gain under 4 meV more in the first or 8 meV in the second, and that gain is counted. One that runs out of steps may have up to 50 meV left. The size correction (after Kumagai and Oba) uses a static permittivity of 14 to 43 by axis.", "Only its likeliest places were calculated, so a lower one may have been missed. Only the nearest neighbours are listed, so longer bonds may be left out.", "The remaining notes are on the crystal's structure and ground state.", "Without spin–orbit coupling, a narrow gap in r²SCAN+rVV10 of a compound of Sb, Te, Hg or Tl can be too wide as well as too narrow.", "With spin–orbit coupling a gap in r²SCAN+rVV10 is usually too narrow, so it needn't be nearer the real one than the gap without."], "caution": "The crystal's structure or ground state is in some doubt; see the notes after the results.", "structure": {"cell": {"a": 15.436, "c": 9.989}, "sites": [["Rh", "6a", 0, 0, 0.25], ["Te", "36f", 0.0679, 0.1635, 0.095], ["I", "18e", 0.7319, 0, 0.25]], "relaxed_in": "r²SCAN+rVV10", "starting_structure": "a calculated one from the Materials Project"}, "values": {"host_band_gap_eV": 1.43, "stable_charges": [1, -1], "further_charges_may_be_stable": true, "transition_levels": [{"charges": "+1/-1", "above_valence_band_eV": 1.07, "below_conduction_band_eV": 0.36}]}, "ground_state": {"method": "r²SCAN+rVV10", "program": "our DFT code", "energy_above_hull_meV_per_atom": 0, "magnetic_order": "none"}, "notes_on_the_results": {"notes": ["VASP then ran HSE06 on four of the defect's structures and on the perfect cell, with the atoms held. Those are the states that were stable in r²SCAN or might become so, and the hybrid hasn't tested any other charge. The valence-band top is the perfect cell's highest level, moved by r²SCAN's step from its k-point to the true top, and the gap of 1.4 eV is HSE06's by our DFT code. These values leave out spin–orbit coupling, which narrows the ground state's gap by 0.11 eV.", "As the Fermi level rises through the gap, the defect's charge goes from +1 to −1. (+1/−1) lies 1.07 eV above the valence-band top and 0.36 eV below the conduction-band bottom. It takes more than one electron at once, but there the charge 0 lies 0.01 eV higher, so near that a negative U isn't shown.", "Counting from the valence-band top, the study from r²SCAN+rVV10's energies, in the same gap, has (+1/0) at 1.02 eV; (0/−1) at 1.02 eV.", "At a charge of +1, it has 2 I at 1.90 to 2.01 Å. At a charge of −1, it has 1 Te at 1.74 Å.", "The remaining notes are on the crystal's structure and ground state.", "The ground state's band edges weren't searched for again with spin–orbit coupling, so its gap with that may be too wide."]}, "run_times": {"this_property": ["Our DFT code, r²SCAN single point, 2 runs (20 atoms): 26 s (3×3×3 k-mesh) and 47 s (4×4×4 k-mesh) on 4 vCPUs (AMD EPYC).", "Our DFT code, r²SCAN single point with band energies, 2 runs (20 atoms, 3×3×3 k-mesh): 15 s (bands at 25 k-points) and 18 s (bands at 37 k-points) on 16 vCPUs (AMD EPYC).", "Our DFT code, r²SCAN single point with band energies (20 atoms, 3×3×3 k-mesh, bands at 4 k-points): 22 s on 4 vCPUs (Intel Xeon).", "Our DFT code, HSE06 single point with band energies (20 atoms, 3×3×3 k-mesh, bands at 5 k-points): 4.5 min on 32 vCPUs (Intel Xeon).", "Our DFT code, r²SCAN DFPT Γ-point phonons, permittivity and Born charges with their ground state (20 atoms, 32 k-points, 250-point k-mesh for the density and further k-points of its own for the field's response): 5.4 min on 16 vCPUs (AMD EPYC).", "pydefect, finite-size charge corrections, 19 runs: 2 to 8 s each on 4 vCPUs, summing to 53 s.", "Its runs, timed or not, include those on the perfect crystal, and the semilocal search for the defect's structures."]}}